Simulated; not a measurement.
{"material": "amorphous SiO₂/largely crystalline HfO₂ with an oxide layer of 50% Ga and 50% Sc", "family": "dipole layers between amorphous silica and largely crystalline hafnia", "design": {"dopant": "Ga", "codopant": "Sc", "share": 50}, "added_cations_1e14_per_cm2": {"Ga": 3.63, "Sc": 3.63}, "method": "Learned potentials made this structure. NEP89 quenched the two films, and PET-MAD relaxed them, and then, with every mass set to 25 u, melted the middle of the stack at 5000 K, held it at 3200 K for 4.5 ps, cooled it to 1400 K in 9 ps and then to 100 K, and relaxed it. r²SCAN at 500 eV (PAW, Γ point, dipole correction) then relaxed it for up to 12 steps, towards 0.12 eV/Å. Atoms tagged 0 stayed where the potentials put them, and those tagged 2 moved as one body. The undoped stacks' and crystalline oxides' values were calculated beforehand in the DFT code, with the same PAW files. A threshold shift is the vacuum step of a blank, which is the same stack with a layer of HfO₂, less this stack's.", "check_against_measurements": "This method missed its check: for six elements, differences between mean shifts were 0.32 V off, where 0.25 was allowed and predicting no change gives 0.44. That supports a large change's direction, and not its size. The other quantities are unchecked. No measured shift was compared for Ga. Measured with Sc alone, in other stacks: −0.05 V for a whole film of its oxide, with fixed charge taken out (Adachi et al., ECS Transactions 11(4), 157, 2007).", "limits": "There is no silicon channel, gate metal or fixed charge, and the layer was put at the interface by hand. The potentials have no explicit long-range electrostatics. PET-MAD's energies favour large dipoles more than r²SCAN's do, so it probably exaggerates differences between layers. The slab's free faces can set its gap. The melt's height is fixed by an assumed volume for each oxide, which the added thickness mostly repeats.", "note": "This is one small glass. Its step scatters from glass to glass by 0.6 to 1.2 V, depending on the layer, so only the mean of many is a prediction. A state's shares are as the DFT code divides it among the atoms, and another division would give other shares.", "zero_of_the_shifts": "The blank only adds HfO₂ to HfO₂, which should shift nothing, yet its vacuum step lies 0.26 ± 0.05 V from that of the stack with no layer, for an unknown cause. So the zero of these shifts is unsure by about that much, and those from the blank were mostly more negative than the measured ones. This layer's mean shift is negative from the blank and positive from the stack with no layer, so the calculation doesn't show which way it moves a threshold.", "threshold_shift_of_all_cells_V": {"mean": -0.052, "standard_error": 0.061, "cells": 126, "mean_from_the_stack_with_no_layer": 0.207}, "r2SCAN": {"vacuum_step_hafnia_less_silica_eV": -2.017, "slab_gap_eV": 4.064, "highest_filled_state_shares": {"Si": 0.03, "O": 0.95, "Hf": 0.0, "Sc": 0.0, "Ga": 0.01}, "lowest_empty_state_shares": {"Si": 0.0, "O": 0.39, "Hf": 0.61, "Sc": 0.0, "Ga": 0.0}, "threshold_shift_V": 0.508, "largest_force_left_eV_per_angstrom": 0.101, "dopants": {"Ga": {"effective_coordination_number": 3.9, "oxygen_bond_angstrom": 1.861, "share_of_its_oxygens_on_Si": 0.69, "share_of_its_oxygens_on_Hf": 0.15}, "Sc": {"effective_coordination_number": 4.93, "oxygen_bond_angstrom": 2.082, "share_of_its_oxygens_on_Si": 0.58, "share_of_its_oxygens_on_Hf": 0.42}}, "Si_O_Si_bridges": 39, "oxygens_on_one_Si": 19, "O_O_bonds": 0}, "structure_from_the_learned_potentials": {"cell_angstrom": [10.5, 10.5, 29.0], "elements": "Si O O O O O O Si O Si O O Si O Si Si O O O O O O O Si O Si Si Si O Si O O Si O Si O O O Si Si O O O O O O Si Si O O O O O O Si Si O O O O O Si Si O O O O Si O Si O Si O Hf Hf O Hf Hf Hf O O Hf Hf O O Hf Hf O Hf O O O O O O O Hf O Hf Hf O O O Hf O O O O O O Hf O O Hf O O O Hf O O O Hf O O O Hf O Hf O O O O O O O Hf Hf O Hf Hf O O O O O O Sc Sc Ga O Ga O O O O Sc Sc Ga Ga O O O O O", "tags": "00010101010100010110011010101001110000010110100111100011001011001011111012222121222122121121212221111221221122111111122222211221112121211221211111111111111111111111", "positions_angstrom": [[4.192, 7.309, 6.396], [10.113, 2.678, 7.072], [5.676, 0.878, 5.274], [4.747, 5.894, 9.768], [7.445, 2.252, 6.78], [2.83, 1.087, 14.902], [2.158, 2.069, 6.551], [7.145, 10.089, 15.198], [2.629, 6.923, 6.169], [1.445, 2.706, 12.617], [1.363, 6.406, 8.497], [2.368, 5.59, 10.803], [7.486, 5.762, 8.731], [6.693, 7.176, 8.618], [5.198, 10.013, 6.093], [8.776, 0.255, 9.878], [8.448, 8.192, 6.53], [7.778, 5.456, 10.283], [0.043, 9.19, 12.614], [10.499, 6.681, 6.129], [5.989, 3.708, 5.406], [3.751, 3.403, 10.251], [9.119, 7.961, 10.771], [3.377, 1.341, 7.346], [1.236, 7.99, 10.532], [1.363, 6.176, 6.869], [9.737, 4.47, 13.54], [5.959, 2.256, 6.157], [7.553, 9.45, 16.616], [1.162, 3.162, 7.232], [6.44, 9.789, 7.115], [8.994, 5.736, 12.804], [1.167, 6.4, 10.1], [10.298, 10.306, 10.26], [8.837, 1.728, 7.377], [5.156, 6.067, 6.037], [8.263, 9.516, 8.933], [6.666, 4.734, 7.777], [5.213, 7.354, 9.234], [2.611, 7.194, 15.734], [4.788, 8.552, 5.49], [4.586, 5.083, 12.2], [5.457, 8.541, 10.314], [4.737, 2.256, 7.257], [7.852, 10.494, 11.203], [1.644, 3.34, 8.788], [6.424, 5.077, 6.183], [7.512, 2.579, 14.658], [8.649, 3.276, 13.75], [5.665, 7.026, 14.489], [3.55, 6.507, 16.909], [8.926, 6.031, 8.047], [8.643, 1.626, 8.985], [3.774, 10.405, 6.763], [3.869, 4.968, 10.777], [8.804, 6.326, 11.255], [4.245, 7.67, 7.994], [7.83, 5.786, 5.682], [7.946, 9.133, 14.091], [1.404, 4.589, 6.546], [9.209, 1.893, 18.452], [0.0, 8.871, 11.042], [8.938, 6.659, 6.537], [8.978, 0.225, 6.765], [0.348, 3.883, 12.532], [2.813, 1.052, 8.844], [10.268, 5.808, 10.619], [2.514, 2.415, 9.804], [1.687, 2.024, 11.15], [1.266, 1.302, 15.169], [8.055, 0.98, 14.87], [8.029, 9.513, 7.322], [0.426, 10.366, 15.402], [9.509, 1.452, 23.299], [4.261, 9.285, 22.198], [0.762, 7.846, 23.722], [6.01, 1.45, 23.3], [0.659, 2.952, 18.179], [9.509, 6.701, 23.298], [4.388, 4.264, 20.088], [2.511, 8.168, 21.906], [7.759, 9.288, 22.201], [2.51, 6.698, 23.295], [2.152, 0.364, 17.522], [0.757, 5.405, 23.665], [0.76, 4.034, 22.196], [9.642, 5.746, 19.536], [7.755, 5.408, 23.671], [2.453, 0.009, 19.558], [0.71, 9.591, 20.203], [7.761, 2.6, 23.725], [0.931, 1.496, 19.56], [6.01, 2.92, 21.91], [2.322, 8.643, 18.575], [7.761, 7.849, 23.726], [4.259, 7.846, 23.724], [7.759, 4.037, 22.199], [2.781, 3.18, 13.312], [7.964, 8.336, 18.18], [5.745, 0.291, 19.548], [9.804, 9.516, 18.062], [2.51, 2.918, 21.904], [4.258, 2.597, 23.724], [4.173, 8.079, 18.132], [7.755, 0.158, 23.674], [9.498, 0.198, 21.714], [9.67, 4.408, 17.906], [4.264, 9.423, 20.113], [0.762, 2.596, 23.723], [2.506, 0.194, 21.713], [2.47, 5.449, 19.625], [7.772, 4.342, 19.93], [4.756, 4.672, 15.148], [4.458, 3.052, 18.346], [6.161, 7.221, 17.884], [5.138, 9.878, 17.844], [3.994, 1.45, 19.493], [0.761, 9.284, 22.197], [9.509, 8.172, 21.91], [6.005, 0.197, 21.714], [0.757, 0.155, 23.666], [4.26, 4.035, 22.197], [2.507, 5.444, 21.712], [6.378, 2.03, 18.776], [5.983, 4.568, 17.954], [6.01, 6.698, 23.298], [6.004, 5.447, 21.712], [6.105, 5.798, 19.618], [3.051, 8.772, 16.078], [0.69, 4.196, 20.061], [4.26, 0.155, 23.669], [7.852, 6.938, 19.821], [6.011, 8.171, 21.91], [7.985, 6.418, 15.44], [9.498, 5.448, 21.713], [7.818, 3.285, 18.093], [9.709, 0.307, 19.623], [9.51, 2.922, 21.91], [2.51, 1.448, 23.297], [1.047, 9.216, 17.066], [4.26, 5.404, 23.668], [0.91, 6.617, 19.426], [4.197, 6.7, 19.606], [2.529, 3.908, 18.215], [6.1, 2.502, 13.958], [2.781, 6.669, 14.255], [4.275, 2.808, 14.572], [4.052, 0.184, 16.198], [4.347, 5.891, 13.76], [0.804, 2.395, 16.256], [7.4, 7.297, 13.885], [10.381, 4.961, 14.934], [7.696, 9.827, 19.753], [7.318, 7.254, 12.053], [9.279, 6.896, 17.728], [9.664, 10.411, 13.74], [6.029, 5.818, 16.138], [9.751, 6.136, 16.112], [7.155, 8.765, 10.955], [5.595, 10.323, 15.021], [7.53, 3.306, 16.124], [4.47, 2.18, 16.589], [0.983, 7.303, 16.159], [0.637, 1.575, 13.619]]}, "structure_after_r2SCAN": {"cell_angstrom": [10.5, 10.5, 29.0], "elements": "Si O O O O O O Si O Si O O Si O Si Si O O O O O O O Si O Si Si Si O Si O O Si O Si O O O Si Si O O O O O O Si Si O O O O O O Si Si O O O O O Si Si O O O O Si O Si O Si O Hf Hf O Hf Hf Hf O O Hf Hf O O Hf Hf O Hf O O O O O O O Hf O Hf Hf O O O Hf O O O O O O Hf O O Hf O O O Hf O O O Hf O O O Hf O Hf O O O O O O O Hf Hf O Hf Hf O O O O O O Sc Sc Ga O Ga O O O O Sc Sc Ga Ga O O O O O", "tags": "00010101010100010110011010101001110000010110100111100011001011001011111012222121222122121121212221111221221122111111122222211221112121211221211111111111111111111111", "positions_angstrom": [[4.192, 7.309, 6.396], [10.113, 2.678, 7.072], [5.676, 0.878, 5.274], [4.743, 5.902, 9.78], [7.445, 2.252, 6.78], [2.627, 0.81, 14.73], [2.158, 2.069, 6.551], [6.969, 9.912, 15.158], [2.629, 6.923, 6.169], [1.29, 2.599, 12.537], [1.363, 6.406, 8.497], [2.367, 5.516, 10.785], [7.486, 5.762, 8.731], [6.693, 7.176, 8.618], [5.198, 10.013, 6.093], [8.828, 0.25, 9.866], [8.448, 8.192, 6.53], [7.774, 5.394, 10.26], [-0.078, 9.087, 12.561], [10.499, 6.681, 6.129], [5.989, 3.708, 5.406], [3.772, 3.359, 10.189], [9.108, 7.896, 10.663], [3.377, 1.341, 7.346], [1.256, 7.936, 10.545], [1.363, 6.176, 6.869], [9.548, 4.25, 13.42], [5.959, 2.256, 6.157], [7.324, 9.21, 16.559], [1.162, 3.162, 7.232], [6.44, 9.789, 7.115], [8.871, 5.578, 12.753], [1.172, 6.35, 10.1], [10.345, 10.242, 10.19], [8.837, 1.728, 7.377], [5.156, 6.067, 6.037], [8.263, 9.516, 8.933], [6.666, 4.734, 7.777], [5.213, 7.354, 9.234], [2.338, 6.89, 15.588], [4.788, 8.552, 5.49], [4.579, 4.919, 12.164], [5.483, 8.556, 10.296], [4.737, 2.256, 7.257], [7.991, 10.455, 11.259], [1.644, 3.34, 8.788], [6.424, 5.077, 6.183], [7.299, 2.413, 14.547], [8.442, 3.056, 13.596], [5.575, 6.682, 14.452], [3.075, 6.174, 16.867], [8.926, 6.031, 8.047], [8.643, 1.626, 8.985], [3.774, 10.405, 6.763], [3.874, 4.911, 10.736], [8.781, 6.267, 11.236], [4.245, 7.67, 7.994], [7.83, 5.786, 5.682], [7.788, 9.018, 14.02], [1.404, 4.589, 6.546], [8.982, 1.456, 18.286], [-0.013, 8.8, 10.985], [8.938, 6.659, 6.537], [8.978, 0.225, 6.765], [0.134, 3.702, 12.367], [2.813, 1.052, 8.844], [10.276, 5.779, 10.649], [2.516, 2.398, 9.781], [1.675, 1.964, 11.094], [1.064, 1.071, 14.98], [7.836, 0.848, 14.899], [8.029, 9.513, 7.322], [0.18, 10.173, 15.2], [9.294, 1.014, 23.141], [4.046, 8.847, 22.04], [0.547, 7.408, 23.565], [5.795, 1.012, 23.142], [0.448, 2.534, 18.056], [9.294, 6.263, 23.14], [4.173, 3.856, 19.947], [2.296, 7.73, 21.748], [7.544, 8.85, 22.043], [2.295, 6.26, 23.137], [1.957, 0.093, 17.361], [0.541, 4.967, 23.507], [0.545, 3.596, 22.039], [9.45, 5.331, 19.4], [7.54, 4.97, 23.514], [2.234, -0.39, 19.402], [0.496, 9.167, 20.052], [7.546, 2.162, 23.567], [0.694, 1.063, 19.422], [5.795, 2.482, 21.752], [2.087, 8.338, 18.346], [7.546, 7.411, 23.568], [4.044, 7.408, 23.566], [7.543, 3.6, 22.042], [2.552, 3.108, 13.336], [7.761, 7.905, 17.989], [5.537, -0.143, 19.368], [9.625, 9.108, 17.871], [2.295, 2.48, 21.746], [4.043, 2.159, 23.566], [3.932, 7.677, 17.991], [7.54, -0.28, 23.516], [9.283, -0.239, 21.556], [9.454, 3.956, 17.842], [4.05, 8.987, 19.947], [0.547, 2.158, 23.565], [2.29, -0.244, 21.555], [2.269, 5.034, 19.458], [7.545, 3.895, 19.791], [4.58, 4.393, 15.124], [4.256, 2.635, 18.232], [5.947, 6.805, 17.696], [4.872, 9.488, 17.674], [3.812, 1.033, 19.378], [0.545, 8.846, 22.039], [9.293, 7.734, 21.752], [5.79, -0.241, 21.556], [0.541, -0.283, 23.509], [4.045, 3.597, 22.039], [2.291, 5.006, 21.554], [6.185, 1.591, 18.594], [5.777, 4.163, 17.849], [5.795, 6.26, 23.141], [5.789, 5.009, 21.554], [5.886, 5.4, 19.477], [2.814, 8.463, 15.853], [0.497, 3.774, 19.915], [4.045, -0.283, 23.511], [7.631, 6.514, 19.657], [5.796, 7.733, 21.752], [7.904, 6.327, 15.327], [9.282, 5.01, 21.555], [7.622, 2.89, 17.973], [9.488, -0.138, 19.456], [9.294, 2.484, 21.752], [2.295, 1.011, 23.139], [0.834, 9.006, 16.808], [4.044, 4.966, 23.51], [0.714, 6.208, 19.334], [3.986, 6.296, 19.459], [2.33, 3.471, 18.091], [5.896, 2.292, 13.84], [2.596, 6.34, 14.135], [4.064, 2.545, 14.502], [3.836, -0.159, 16.026], [4.205, 5.618, 13.746], [0.62, 2.129, 16.103], [7.231, 7.176, 13.808], [10.186, 4.64, 14.845], [7.484, 9.36, 19.59], [7.341, 7.225, 11.987], [9.101, 6.461, 17.613], [9.372, 10.341, 13.482], [6.097, 5.307, 15.99], [9.63, 5.95, 15.909], [7.202, 8.735, 10.882], [5.423, 10.081, 14.89], [7.28, 3.287, 15.956], [4.286, 1.829, 16.451], [0.699, 7.095, 15.904], [0.456, 1.426, 13.452]]}, "run_times": ["melt and quench of 2 cells with the learned potential PET-MAD, 64 runs (164 atoms): 2,582 to 6,351 s each on 4 vCPUs (AMD EPYC, Intel Xeon).", "r²SCAN relaxation, 127 runs (164 atoms): 113 to 1,102 s each on 16 vCPUs (AMD EPYC, Intel Xeon).", "HSE06 single point, 4 runs (164 atoms): 692 to 893 s each on 16 vCPUs (AMD EPYC, Intel Xeon)."]}